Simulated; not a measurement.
{"formula": "FeV3(PO4)6", "space_group": "R3", "property": "Bader charges", "method": {"name": "r²SCAN+U (U = 2.5 eV on Fe and 1 eV on V), with Bader's analysis of the density", "program": "our DFT code", "known_error": "In our tests on over 100 crystals, our DFT code's and VASP's mean charges of an element differed by 0.01 e in the median, and by about 0.3 e at most, in perchlorates, where our DFT code's match a calculation with all the electrons."}, "notes": ["Sites are numbered by element in the order of the structure's list, and are given only where an element's atoms differ by 0.05 e or more.", "A Bader charge is not an oxidation state: in a salt it's usually smaller, and in an alloy it also counts how the atoms share the space.", "Our own script averages the atoms' charges, and gives any maximum of the density on a bond between two like atoms of a non-metal or metalloid to those atoms.", "The remaining notes are on the crystal's structure and ground state.", "In our tests on oxides, the gap in r²SCAN with a U missed measured ones by 0.5 eV on average, and was about as often too wide as too narrow.", "r²SCAN+U can choose the wrong magnetic order, or give one to a crystal that really has none."], "caution": "The crystal's structure or ground state is in some doubt; see the notes after the results.", "values": {"mean_charges_e": {"Fe": 2.12, "V": 2.51, "P": 3.91, "O": -1.38}, "charges_of_unlike_sites_e": {"O1": -1.38, "O2": -1.31, "O3": -1.48, "O4": -1.3, "O5": -1.32, "O6": -1.47, "O7": -1.39, "O8": -1.38}, "mean_basin_volumes_Å3": {"Fe": 7.3, "V": 6.1, "P": 2.8, "O": 15.5}}, "structure": {"cell": {"a": 8.319, "c": 21.495}, "sites": [["Fe", "3a", 0, 0, 0.0007], ["V", "3a", 0, 0, 0.2222], ["V", "3a", 0, 0, 0.4995], ["V", "3a", 0, 0, 0.7186], ["P", "9b", 0.0499, 0.3868, 0.7762], ["P", "9b", 0.0594, 0.6726, 0.2771], ["O", "9b", -0.0186, 0.8115, 0.5503], ["O", "9b", 0.0638, 0.209, 0.7649], ["O", "9b", 0.07, 0.2199, 0.0554], ["O", "9b", 0.0043, 0.8246, 0.2707], ["O", "9b", 0.1419, 0.4927, 0.1194], ["O", "9b", 0.1828, 0.7419, 0.6169], ["O", "9b", 0.1561, 0.4745, 0.8365], ["O", "9b", 0.1937, 0.7334, 0.3327]], "relaxed_in": "r²SCAN+U (U = 2.5 eV on Fe and 1 eV on V)", "starting_structure": "a calculated one from the Materials Project"}, "ground_state": {"method": "r²SCAN+U", "program": "our DFT code", "energy_above_hull_meV_per_atom": 38, "magnetic_order": "ferromagnetic", "kind_of_order_is_decided_in_this_method": false}, "notes_on_the_results": {"notes": ["The basins leave out 3% of the cell, where the density is under 0.001 electrons per bohr³.", "The remaining notes are on the crystal's structure and ground state.", "The magnetic order is undecided, since the lowest states are too close to rank with confidence. The spins lie 8.3 Å or more apart and hardly couple, so they would be paramagnetic at all but the lowest temperatures.", "The gap depends on the order: in r²SCAN+U and on the same k-points, another state, with opposed spins and no net moment, has a gap that is 0.06 eV wider."]}, "run_times": {"this_property": ["Our DFT code, r²SCAN+U single point with Bader charges (34 atoms, 98 k-points, spin-polarised): 78 s on 16 vCPUs (AMD EPYC)."]}}